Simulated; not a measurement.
{"series": "B adatoms on faces of Pd", "what_changes": "the face", "about": "These values are gathered from the members' own records, and the series may have further members that aren't given here. A pair of members is compared in the methods that have both. The methods disagree on it if two put it in opposite orders, each by more than any stated margin, and it's otherwise too close to tell if one is within that margin. Signs are counted likewise. A percentage is null where the mean size is within the margin. Agreement between methods doesn't show that they're right.", "quantities": [{"quantity": "barrier for hopping, in the easiest direction, in eV", "methods_and_checks": ["Plane-wave PAW in the DFT code. Sites and paths were searched on a learned potential that was corrected to each member's first method, and were converged in every semilocal one, while any hybrid's values are single points. A barrier for hopping is the highest saddle on the lowest route that was found from the adatom's lowest site to a copy of it, less that site's energy. On flat faces, mostly of metals, r²SCAN+rVV10's barriers have a median error of 26% against 87 measurements, which misses our mark of 20%."], "members": [{"member": "Pd(100)", "note": "Its own record lists a doubt.", "PBEsol": 0.981, "r²SCAN+rVV10": 0.913, "RPBE": 0.773}, {"member": "Pd(111)", "note": "Its own record lists a doubt.", "PBEsol": 0.393, "r²SCAN+rVV10": 0.394, "RPBE": 0.312}], "agreement": {"margin": 0.02, "all methods": {"on_each_member's_sign": {"agree": 2, "disagree": 0}, "on_each_pair's_order": {"agree": 1, "disagree": 0}}, "r²SCAN+rVV10 against PBEsol": {"on_each_member's_sign": {"agree": 2, "disagree": 0}, "on_each_pair's_order": {"agree": 1, "disagree": 0}, "mean_difference": -0.0335, "mean_absolute_difference_as_percent_of_the_mean_size": 5.0, "mean_absolute_difference_in_changes_between_members_as_percent_of_their_mean_size": 11.7}, "RPBE against PBEsol": {"on_each_member's_sign": {"agree": 2, "disagree": 0}, "on_each_pair's_order": {"agree": 1, "disagree": 0}, "mean_difference": -0.144, "mean_absolute_difference_as_percent_of_the_mean_size": 21.0, "mean_absolute_difference_in_changes_between_members_as_percent_of_their_mean_size": 21.6}}}, {"quantity": "adsorption energy, in eV", "methods_and_checks": ["Plane-wave PAW in the DFT code. Sites and paths were searched on a learned potential that was corrected to each member's first method, and were converged in every semilocal one, while any hybrid's values are single points. An adsorption energy is from the clean slab and the free atom, and is negative where the atom binds. Against 26 measured adsorption energies of metal atoms, nearly all on metals, r²SCAN+rVV10's median error is 26% (0.53 eV; always guessing the measured median gives 15%), and it binds too strongly in 21. That misses our mark of 10%."], "members": [{"member": "Pd(100)", "note": "Its own record lists a doubt.", "PBEsol": -8.39, "r²SCAN+rVV10": -7.902, "RPBE": -7.375}, {"member": "Pd(111)", "note": "Its own record lists a doubt.", "PBEsol": -6.991, "r²SCAN+rVV10": -6.598, "RPBE": -6.09}], "agreement": {"margin": 0.02, "all methods": {"on_each_member's_sign": {"agree": 2, "disagree": 0}, "on_each_pair's_order": {"agree": 1, "disagree": 0}}, "r²SCAN+rVV10 against PBEsol": {"on_each_member's_sign": {"agree": 2, "disagree": 0}, "on_each_pair's_order": {"agree": 1, "disagree": 0}, "mean_difference": 0.441, "mean_absolute_difference_as_percent_of_the_mean_size": 5.7, "mean_absolute_difference_in_changes_between_members_as_percent_of_their_mean_size": 6.8}, "RPBE against PBEsol": {"on_each_member's_sign": {"agree": 2, "disagree": 0}, "on_each_pair's_order": {"agree": 1, "disagree": 0}, "mean_difference": 0.958, "mean_absolute_difference_as_percent_of_the_mean_size": 12.5, "mean_absolute_difference_in_changes_between_members_as_percent_of_their_mean_size": 8.1}}}]}